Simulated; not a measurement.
{"material": "amorphous Ta₃₈Al₃₁Hf₃₁ oxide", "nominal_atomic_percent": {"Al": 10.21, "Hf": 10.21, "O": 67.05, "Ta": 12.52}, "how_its_cells_were_made": "The learned potential PET-MAD-S 1.6 cooled 6 melts of about 97 atoms (starting temperature 3800 to 4400 K) at 84 to 97 K/ps, with its pressure corrected to DFT's, to 45% of their starting temperature, and then to 300 K in a few ps. VASP, in r²SCAN+rVV10 without spin, then relaxed each glass's atoms and volume at 0 K. Springs kept the hot anions from pairing. So fast a quench leaves more disorder than a real glass has, and the composition may really crystallise or unmix.", "cell": "Number 3 of 6. One cell's values scatter about the glass's.", "atoms_in_the_cell": {"Al": 10, "Hf": 10, "O": 65, "Ta": 12}, "structure": {"method": "A learned potential's quench, last relaxed in r²SCAN+rVV10 by our DFT code.", "cubic_cell_side_angstrom": 10.768, "positions_angstrom": {"Al": [[6.74, 8.91, 0.04], [3.47, 4.88, 2.47], [10.14, 10.75, 9.15], [5.25, 1.66, 8.03], [1.48, 8.9, 10.46], [7.97, 10.34, 2.44], [7.73, 0.08, 7.26], [10.35, 1.38, 3.53], [7.47, 4.55, 9.19], [7.44, 1.02, 10.34]], "Hf": [[4.2, 0.33, 0.11], [8.17, 6.97, 2.55], [3.71, 3.76, 9.74], [2.44, 7.49, 5.62], [3.98, 8.27, 9.06], [7.32, 8.91, 4.98], [1.42, 5.87, 8.71], [8.61, 3.46, 1.9], [3.8, 10.19, 5.95], [5.05, 8.31, 3.08]], "O": [[0.28, 2.47, 7.84], [3.46, 8.55, 7.13], [2.22, 7.47, 9.73], [7.54, 3.37, 3.65], [8.85, 1.04, 2.74], [3.84, 6.07, 5.79], [4.05, 0.63, 7.38], [8.05, 7.14, 6.03], [8.56, 2.86, 6.17], [6.45, 7.7, 1.33], [0.86, 6.47, 4.78], [5.71, 4.17, 5.65], [6.45, 9.89, 3.23], [0.59, 10.67, 3.51], [10.65, 1.26, 10.22], [9.63, 5.06, 5.28], [7.9, 6.19, 9.71], [8.43, 0.4, 8.89], [8.66, 8.87, 3.3], [9.43, 7.3, 7.98], [3.42, 5.42, 8.36], [4.08, 9.51, 1.77], [6.94, 5.25, 7.61], [2.77, 0.83, 1.81], [10.76, 5.03, 7.44], [7.0, 9.19, 7.14], [10.59, 9.15, 9.85], [8.89, 3.56, 9.01], [3.0, 8.38, 3.79], [1.35, 8.99, 1.41], [9.59, 5.57, 2.78], [5.66, 1.52, 4.45], [6.69, 7.24, 3.88], [5.29, 9.49, 10.02], [3.99, 4.56, 0.81], [1.15, 7.18, 7.16], [5.43, 7.1, 7.79], [3.4, 1.91, 9.99], [10.71, 10.5, 7.53], [1.61, 4.01, 9.63], [10.6, 1.45, 5.31], [5.91, 4.41, 10.08], [10.41, 3.08, 3.08], [8.59, 10.51, 5.71], [10.18, 3.83, 0.63], [1.8, 5.19, 2.61], [6.62, 1.41, 6.92], [5.31, 1.36, 1.55], [7.76, 8.53, 9.43], [3.83, 3.36, 3.26], [7.54, 10.36, 0.69], [3.34, 0.32, 4.17], [7.33, 5.21, 1.55], [2.8, 9.89, 9.9], [0.01, 6.19, 10.11], [4.87, 6.91, 10.28], [5.23, 9.02, 5.11], [1.78, 9.65, 5.7], [10.19, 8.45, 5.48], [5.86, 1.18, 9.61], [7.85, 2.43, 0.47], [4.76, 3.38, 7.95], [1.06, 3.75, 5.15], [9.05, 7.83, 0.99], [4.6, 6.25, 2.44]], "Ta": [[10.72, 10.26, 5.73], [7.37, 7.34, 7.84], [4.96, 5.24, 7.09], [5.62, 5.79, 0.74], [2.25, 9.94, 2.71], [4.33, 1.61, 3.08], [10.57, 3.08, 9.77], [10.13, 6.65, 6.23], [0.35, 4.84, 3.7], [10.41, 3.31, 6.35], [9.45, 7.45, 10.02], [6.88, 2.79, 5.25]]}}, "density": {"method": "The volume that VASP's r²SCAN+rVV10 gave after the learned potential's quench.", "known_error": "It was 4% from the measured density (root mean square) in 45 oxide glasses and dense films.", "g_per_cm3": 7.0}, "thermal_conductivity": {"method": "Calculated by the harmonic theory of Allen and Feldman, in r²SCAN+rVV10 without spin, by our plane-wave PAW DFT code. That relaxed the cell's atoms again at its volume, to 0.003 eV/Å, and found its force constants by perturbation theory, at 500 eV and Γ. They were interpolated to 4×4×4 wavevectors, with the long-ranged forces of the Born charges. A mode's diffusivity sums its couplings to the others by the heat flux, and we gave that sum's delta function a Gaussian's standard deviation of 1.3 meV, which is four spacings of the lower half of the modes. The modes have Bose–Einstein statistics, and the structure is frozen at every temperature. Anharmonicity, the long free paths of sound waves, any electrons' heat and a film's interfaces are left out.", "known_error": "It usually reads low, and it failed its check on films. For about 55 bulk oxide glasses at room temperature, it gave a median 0.8 of the measured value, and 0.65 to 1.1 for eight in ten. About a quarter of those were measured as diffusivities, which we multiplied by our own heat capacities. For 19 oxide and nitride films the median was 0.8 too, but that range was 0.5 to 1.6, and it predicted the changes between one laboratory's films no better than assuming none. In–Zn and In–Ga–Zn oxides read 0.45 to 0.75, and no oxide of Hf or Zr could be checked. Other temperatures are nearly unchecked, and the cold values can be much lower still, as Si₃N₄'s was at 100 K.", "at_300_k_w_per_m_k": 0.752, "along_x_y_and_z_at_300_k_w_per_m_k": [0.727, 0.74, 0.788], "by_temperature_w_per_m_k": {"100 K": 0.357, "150 K": 0.5, "200 K": 0.609, "250 K": 0.691, "300 K": 0.752, "400 K": 0.832, "500 K": 0.878, "600 K": 0.907}}, "dielectric_response": {"method": "Perturbation theory in r²SCAN+rVV10 by our DFT code, on a shifted 2×2×2 mesh, with the ions' part from the harmonic modes at Γ. One soft mode can dominate that part in a cell.", "known_error": "These weren't themselves checked against measurements. In 356 oxide cells both constants were a median 2% above those of a method in VASP, whose static constant erred by about 25% against measured oxides. That one was 1.6 to 1.8 times too high for five of nine films with much La or Zr, and only 0.4 to 0.6 of the four highest measured constants, those of Nb₂O₅, SrTa₂O₆, LaLuO₃ and a bismuth borate.", "electronic_dielectric_constant": 3.81, "static_dielectric_constant": 14.3, "mean_born_charges_e": {"Al": 3.0, "Hf": 4.94, "O": -2.26, "Ta": 5.61}}, "run_times": ["r²SCAN+rVV10 relaxation, perturbation theory with a field and Allen–Feldman sums in our DFT code (97 atoms): 595 s on 16 vCPUs (AMD EPYC)."]}